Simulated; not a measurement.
{"formula": "EuOs4Sb12", "space_group": "Im-3", "property": "relaxed structure and ground state", "method": {"name": "LAK", "program": "VASP 6.6.1", "in_general": "The crystal is relaxed with density functional theory in VASP, a plane-wave PAW code, using LAK, a meta-GGA functional, with spin. DFT starts from a learned potential's guess (PET-MAD or PET-OMat) where that lies near the starting structure, and from the starting structure too where the guess goes far. A few collinear magnetic orders are tried wherever a moment survives, and the relaxation keeps the starting symmetry unless such an order lowers it. All this is at 0 K, for perfectly ordered crystals, without zero-point energy, spin–orbit coupling, a Hubbard U or long-range dispersion forces. VASP gives the energies, forces and stresses, and our own optimiser moves the atoms and the cell, with the stress corrected for the finite cutoff."}, "notes": ["Eu's 4f electrons are in the valence. Functionals often place such levels poorly, and we haven't tested LAK on them."], "structure": {"cell": {"a": 9.525}, "sites": [["Eu", "2a", 0, 0, 0], ["Os", "8c", 0.25, 0.25, 0.25], ["Sb", "24g", 0, 0.1563, 0.3389]], "relaxed_in": "LAK", "starting_structure": "a calculated one from the Materials Project", "before_relaxation": {"space_group": "Im-3", "cell": {"a": 9.659}, "sites": [["Eu", "2a", 0, 0, 0], ["Os", "8c", 0.25, 0.25, 0.25], ["Sb", "24g", 0, 0.1569, 0.3396]]}}, "values": {"volume_Å3_per_atom": 25.42, "density_g_per_cm3": 9.12, "formation_energy_eV_per_atom": -0.139, "band_gap_eV": 0.0, "magnetic_order": "ferromagnetic", "net_spin_moment_μB_per_formula_unit": 5.05, "largest_atomic_spin_moment_μB": 6.94}, "notes_on_the_results": {"notes": ["Relaxed EuOs₄Sb₁₂: space group Im-3, 17 atoms in the primitive cell, 25.42 Å³ per atom, 9.12 g/cm³", "Neighbours: Eu has 12 Sb at 3.55 Å [distorted icosahedron]. Os has 6 Sb at 2.68 Å [octahedron, angles 85 to 95°]. Sb has 2 Os at 2.68 Å (125° apart), 2 Sb at 2.98 and 3.07 Å and 1 Eu at 3.55 Å.", "Formation energy: −0.139 eV per atom, from hcp Eu (space group P6_3/mmc, ferromagnetic in LAK; LAK puts this form 55 meV per atom lower than bcc Eu), hcp Os (space group P6_3/mmc) and rhombohedral Sb (space group R-3m).", "Magnetism: ferromagnetic, with a net moment of 5.05 μB per formula unit (μ₀M = 0.136 T). The moments within atomic spheres, whose radii are about 0.4 of each atom's shortest bond and so grow with it, are Eu 6.94, Os −0.35 μB. The opposed moments on Os are too small to count in the order's name, and over 0.5 μB they would make it ferrimagnetic.", "This is the lowest state found from five collinear starts (one more did not converge). On the structure relaxed from parallel spins, rougher runs with fewer k-points give the states these energies in meV per Eu, by the share of pairs that are opposed: parallel, 0; all of Os–Os at 4.76 Å and half of Eu–Os at 4.12 Å, +106.", "Band gap (LAK): none, so it is a metal. The density of states at the Fermi level, averaged over about 0.1 eV, is 0.50 per eV per atom. Its spin polarisation is 90%, in favour of the majority spin."]}, "run_times": {"this_calculation": ["VASP, LAK single point, 3 runs (17 atoms, spin-polarised, light settings): from 25 min (3×3×3 k-mesh) to 75 min (4×4×4 k-mesh) on 4 vCPUs, summing to 2.9 h.", "VASP, LAK single point, 5 runs (spin-polarised): from 24 min (17 atoms, 4×4×4 k-mesh, light settings) to 1.9 h (34 atoms, 32 k-points, light settings) on 16 vCPUs, summing to 5.2 h.", "The learned potential PET-OMat, finite-difference Hessian to precondition DFT's relaxation, 2 runs: 9 s (17 atoms) and 9 s (34 atoms) on 4 vCPUs (Intel Xeon).", "VASP, LAK relaxation (17 atoms, 4×4×4 k-mesh, spin-polarised, 4 steps): 72 min on 16 vCPUs (AMD EPYC).", "VASP, LAK single point, unfinished, 2 runs (34 atoms, spin-polarised): 6.0 h (32 k-points, light settings) and 6.0 h (54 k-points) on 16 vCPUs.", "VASP, LAK relaxation, unfinished (34 atoms, 32 k-points, spin-polarised): 6.0 h on 16 vCPUs (AMD EPYC).", "VASP, LAK single point with band energies (17 atoms, 108 k-points, bands at 23 k-points, spin-polarised): 62 min on 16 vCPUs (AMD EPYC).", "Together these used 419 vCPU-hours."]}}